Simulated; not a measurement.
{"formula": "Na3Ni2ScO6", "space_group": "C2/m", "property": "orbital make-up of the electronic states", "method": {"name": "r²SCAN+U (U = 2.4 eV on Ni), with Löwdin's projections of the states", "program": "our DFT code", "known_error": "In our tests on eleven compounds of Cr to Ni, VASP's U, which acts on other orbitals than our DFT code's, gave the d states 1 to 9 points more of the valence edge, in one made the lowest empty state another band's, and moved the d states' centre up by up to 0.4 eV and the anion's p down by up to 0.6 in the five where those were compared, while another choice of orbitals often changes a share by 10 to 60% of itself."}, "notes": ["Our DFT code projects the states on free atoms' orbitals, made orthogonal by Löwdin's method, and our own script averages over energy, so counts and shares are approximate.", "A shell's centre is the mean energy of the middle 80% of its filled states, over all its element's atoms, and its marks are the means around their 10% and 90% points. Its count includes its share of the bonds, so a formally empty shell has one too.", "What a shell has below the lowest energy that is counted, as in the 2s bands of N, O and F, is left out, so its count can be short.", "Energies are from the valence-band top, and states are counted down to −12 eV. A shell may have gaps between its marks, so its centre is a mean and needn't be a level. Weight in a distant band can pull a mark far out, and the centre too.", "The U lowers the filled states of the shell that it acts on and raises the empty ones, so these figures depend on its size.", "The shares of the highest filled and the lowest empty state are means over any states that are degenerate with them. Those within 0.3 eV can differ, since a flatter band nearby can outweigh that state.", "The rest of the states lies in shells that aren't named, such as most elements' outer s, or in no orbital, as between the atoms. Most metals' empty p shells aren't projected on, so their neighbours' counts and shares take in part of that weight.", "The d shell of Sc is wide enough to take in part of the neighbours' states, so its weight in the filled states can be too high.", "The remaining notes are on the crystal's structure and ground state.", "In our tests on oxides, the gap in r²SCAN with a U missed measured ones by 0.5 eV on average, and was about as often too wide as too narrow.", "r²SCAN+U can choose the wrong magnetic order, or give one to a crystal that really has none."], "caution": "The crystal's structure or ground state is in some doubt; see the notes after the results.", "values": {"filled_shells": {"Ni 3d": {"electrons_per_atom": 8.1, "centre_eV": -3.26, "lower_mark_eV": -5.1, "upper_mark_eV": -1.1}, "Sc 3d": {"electrons_per_atom": 1.2, "centre_eV": -2.92, "lower_mark_eV": -4.9, "upper_mark_eV": -1.4}, "O 2p": {"electrons_per_atom": 5.1, "centre_eV": -2.45, "lower_mark_eV": -4.7, "upper_mark_eV": -0.7}}, "shares_within_0.3_eV_of_the_valence_band_top_percent": {"O 2p": 73, "Ni 3d": 23, "Sc 3d": 1, "the rest": 3}, "shares_within_0.3_eV_of_the_conduction_band_bottom_percent": {"O 2p": 54, "Ni 3d": 39, "Sc 3d": 1, "the rest": 6}, "shares_of_the_highest_filled_state_percent": {"O 2p": 73, "Ni 3d": 23, "Sc 3d": 2, "the rest": 2}, "shares_of_the_lowest_empty_state_percent": {"O 2p": 51, "Ni 3d": 40, "Sc 3d": 2, "the rest": 7}}, "structure": {"cell": {"a": 5.361, "b": 8.772, "c": 5.674, "beta": 109.94}, "sites": [["Na", "2a", 0, 0, 0], ["Na", "4g", 0, 0.3307, 0], ["Ni", "4h", 0, 0.1664, 0.5], ["Sc", "2d", 0, 0.5, 0.5], ["O", "4i", 0.2115, 0, 0.6947], ["O", "8j", 0.2223, 0.3225, 0.7056]], "relaxed_in": "r²SCAN+U (U = 2.4 eV on Ni)", "starting_structure": "a calculated one from the Alexandria database"}, "ground_state": {"method": "r²SCAN+U", "program": "our DFT code", "energy_above_hull_meV_per_atom": 39, "magnetic_order": "antiferromagnetic"}, "notes_on_the_results": {"notes": ["The remaining notes are on the crystal's structure and ground state.", "The electrons with a U may settle in several states, and this is the lowest that a search found in this cell."]}, "run_times": {"this_property": ["Our DFT code, r²SCAN+U single point with density of states (24 atoms, 150 k-points, 704-point k-mesh for the density of states, spin-polarised): 2.1 min on 16 vCPUs (Intel Xeon)."]}}